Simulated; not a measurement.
{"material": "amorphous Al₀.₈Zr₀.₂O₁.₆ on GaN", "family": "amorphous insulators on GaN and silicon carbide", "design": {"channel": "GaN", "host": "Al", "guest": "Zr", "share": 0.2, "nitrogen": 0}, "what": "one periodic stack of amorphous Al₀.₈Zr₀.₂O₁.₆ and GaN(0001), with two interfaces", "formula": "Al36Ga120Zr9H18N120O81", "method": "Quenched from the melt with the learned potential PET-MAD, and partly relaxed in r²SCAN with the channel's inner planes held. The barriers use this stack's line-up, HSE06 edges for the channel, and dielectric-dependent PBE0 edges for the vibrating glass. The channel is two mirrored halves, whose backs are capped with hydrogen and face each other across a gap.", "check_against_measurements": {"summary": "Barriers for holes were compared with 18 photoemission values from three groups, mostly of simple oxides on GaN. A change of insulator within one group's values was 0.63 eV off, against 1.03 eV for predicting no change, but among the metal oxides alone it was hardly better than predicting no change. Barriers for electrons failed the same check (1.6 eV off, no better than no change), and oxynitrides, the interface's own dipole and the other properties are unchecked.", "properties": {"barrier for holes": {"bar": "missed, with an error in a change of 0.63 eV, where 0.5 was allowed and predicting no change gives 1.03", "least_change_taken_as_resolved": "0.65 eV"}}, "failed": {"barrier for electrons": "an error in a change of 1.63 eV, against a bar of 0.50 and 1.60 for predicting no change"}}, "known_limit": "Against 12 measured cases on GaN and SiC, ten of this method's conduction edges were within about 0.8 eV, as often high as low. MgO's was about 3 eV too low, and that of an oxide of Al and Ti 1.5 eV too high. So a change in the barrier for electrons between insulators was no better than predicting none.", "caveats": ["By our own rule, a cell is partly crystallised if its cations' strongest Bragg peak is over half a perfect crystal's. Glassy ones have 0.15 to 0.4 of it, and some lie between.", "The hybrid's gaps of these glasses can miss those of real films by about 2 eV either way. Silica's is 9.9 eV against a measured 8.9 (Afanas'ev and Stesmans, 2000), and MgO's barriers on GaN are 2.3 eV for holes and 0.1 for electrons, against a measured 1.2 and 2.8 (Supardan and colleagues, 2019)."], "against_photoemission": "This very pair wasn't compared. In the check's Al₂O₃ on GaN, the insulator's conduction edge over the channel's valence edge is 0.13 eV above the median of 3 series of measurements (whose values span 0.8 eV), and the barrier for holes is within 0.1 eV of the median of 2 series of measurements (whose values span 0.8 eV). This design may miss by another amount.", "quench_ps": 13.8, "partly_crystallised": false, "strongest_bragg_peak_of_the_cations": 0.321, "barriers_ev": {"electrons": 2.788, "holes": 0.974}, "r2scan_gap_at_one_k_point_ev": 2.084, "largest_force_left_ev_angstrom": 0.07, "structure_from_learned_potential": {"lattice_angstrom": [[9.567, 5.524, 0.0], [-9.567, 5.524, 0.0], [0.0, 0.0, 45.398]], "sites_fractional": [["Ga", 0.0008, 0.4956, 0.6138], ["Ga", 0.1724, 0.8392, 0.6187], ["Ga", 0.9993, 0.9987, 0.6193], ["Ga", 0.168, 0.3347, 0.6167], ["Ga", 0.3385, 0.6642, 0.616], ["Ga", 0.3442, 0.1707, 0.6195], ["Ga", 0.5041, 0.5027, 0.6161], ["Ga", 0.6708, 0.8378, 0.6171], ["Ga", 0.5006, 0.9988, 0.6201], ["Ga", 0.6707, 0.3403, 0.6182], ["Ga", 0.8396, 0.6682, 0.6164], ["Ga", 0.8432, 0.1734, 0.62], ["N", 0.1707, 0.6696, 0.6052], ["N", 0.3387, 0.0029, 0.6043], ["N", 0.1709, 0.1647, 0.6067], ["N", 0.3357, 0.4982, 0.6019], ["N", 0.5037, 0.8364, 0.6034], ["N", 0.5033, 0.335, 0.603], ["N", 0.6729, 0.6716, 0.6044], ["N", 0.8374, 0.0035, 0.6041], ["N", 0.6702, 0.1686, 0.6071], ["N", 0.8357, 0.5022, 0.6018], ["N", 0.0053, 0.8373, 0.6037], ["N", 0.0029, 0.3304, 0.6015], ["Ga", 0.1674, 0.6678, 0.5609], ["Ga", 0.3344, 0.0007, 0.5612], ["Ga", 0.1675, 0.166, 0.5618], ["Ga", 0.3333, 0.4995, 0.5599], ["Ga", 0.5007, 0.8344, 0.5607], ["Ga", 0.5002, 0.3332, 0.5606], ["Ga", 0.6676, 0.6678, 0.5608], ["Ga", 0.8344, 0.0012, 0.5611], ["Ga", 0.6671, 0.1668, 0.5623], ["Ga", 0.8326, 0.4999, 0.5598], ["Ga", 0.0009, 0.8343, 0.5609], ["Ga", 0.9998, 0.3318, 0.5597], ["N", 0.0, 0.5, 0.5467], ["N", 0.1667, 0.8333, 0.5467], ["N", 0.0, 0.0, 0.5467], ["N", 0.1667, 0.3333, 0.5467], ["N", 0.3333, 0.6667, 0.5467], ["N", 0.3333, 0.1667, 0.5467], ["N", 0.5, 0.5, 0.5467], ["N", 0.6667, 0.8333, 0.5467], ["N", 0.5, 0.0, 0.5467], ["N", 0.6667, 0.3333, 0.5467], ["N", 0.8333, 0.6667, 0.5467], ["N", 0.8333, 0.1667, 0.5467], ["Ga", 0.0, 0.5, 0.5036], ["Ga", 0.1667, 0.8333, 0.5036], ["Ga", 0.0, 0.0, 0.5036], ["Ga", 0.1667, 0.3333, 0.5036], ["Ga", 0.3333, 0.6667, 0.5036], ["Ga", 0.3333, 0.1667, 0.5036], ["Ga", 0.5, 0.5, 0.5036], ["Ga", 0.6667, 0.8333, 0.5036], ["Ga", 0.5, 0.0, 0.5036], ["Ga", 0.6667, 0.3333, 0.5036], ["Ga", 0.8333, 0.6667, 0.5036], ["Ga", 0.8333, 0.1667, 0.5036], ["N", 0.1667, 0.6667, 0.4895], ["N", 0.3333, 1.0, 0.4895], ["N", 0.1667, 0.1667, 0.4895], ["N", 0.3333, 0.5, 0.4895], ["N", 0.5, 0.8333, 0.4895], ["N", 0.5, 0.3333, 0.4895], ["N", 0.6667, 0.6667, 0.4895], ["N", 0.8333, 1.0, 0.4895], ["N", 0.6667, 0.1667, 0.4895], ["N", 0.8333, 0.5, 0.4895], ["N", 0.0, 0.8333, 0.4895], ["N", 1.0, 0.3333, 0.4895], ["Ga", 0.1667, 0.6667, 0.4464], ["Ga", 0.3333, 1.0, 0.4464], ["Ga", 0.1667, 0.1667, 0.4464], ["Ga", 0.3333, 0.5, 0.4464], ["Ga", 0.5, 0.8333, 0.4464], ["Ga", 0.5, 0.3333, 0.4464], ["Ga", 0.6667, 0.6667, 0.4464], ["Ga", 0.8333, 1.0, 0.4464], ["Ga", 0.6667, 0.1667, 0.4464], ["Ga", 0.8333, 0.5, 0.4464], ["Ga", 0.0, 0.8333, 0.4464], ["Ga", 1.0, 0.3333, 0.4464], ["N", 0.0, 0.5, 0.4323], ["N", 0.1667, 0.8333, 0.4323], ["N", 0.0, 0.0, 0.4323], ["N", 0.1667, 0.3333, 0.4323], ["N", 0.3333, 0.6667, 0.4323], ["N", 0.3333, 0.1667, 0.4323], ["N", 0.5, 0.5, 0.4323], ["N", 0.6667, 0.8333, 0.4323], ["N", 0.5, 0.0, 0.4323], ["N", 0.6667, 0.3333, 0.4323], ["N", 0.8333, 0.6667, 0.4323], ["N", 0.8333, 0.1667, 0.4323], ["Ga", 0.0, 0.5, 0.3892], ["Ga", 0.1667, 0.8333, 0.3892], ["Ga", 0.0, 0.0, 0.3892], ["Ga", 0.1667, 0.3333, 0.3892], ["Ga", 0.3333, 0.6667, 0.3892], ["Ga", 0.3333, 0.1667, 0.3892], ["Ga", 0.5, 0.5, 0.3892], ["Ga", 0.6667, 0.8333, 0.3892], ["Ga", 0.5, 0.0, 0.3892], ["Ga", 0.6667, 0.3333, 0.3892], ["Ga", 0.8333, 0.6667, 0.3892], ["Ga", 0.8333, 0.1667, 0.3892], ["N", 0.1667, 0.6667, 0.3751], ["N", 0.3333, 1.0, 0.3751], ["N", 0.1667, 0.1667, 0.3751], ["N", 0.3333, 0.5, 0.3751], ["N", 0.5, 0.8333, 0.3751], ["N", 0.5, 0.3333, 0.3751], ["N", 0.6667, 0.6667, 0.3751], ["N", 0.8333, 1.0, 0.3751], ["N", 0.6667, 0.1667, 0.3751], ["N", 0.8333, 0.5, 0.3751], ["N", 0.0, 0.8333, 0.3751], ["N", 1.0, 0.3333, 0.3751], ["H", 0.3333, 1.0, 0.3526], ["H", 0.1667, 0.1667, 0.3526], ["H", 0.3333, 0.5, 0.3526], ["H", 0.5, 0.8333, 0.3526], ["H", 0.6667, 0.6667, 0.3526], ["H", 0.6667, 0.1667, 0.3526], ["H", 0.8333, 0.5, 0.3526], ["H", 0.0, 0.8333, 0.3526], ["H", 1.0, 0.3333, 0.3526], ["Ga", 0.9962, 0.5, 0.0019], ["Ga", 0.1646, 0.8341, 0.9999], ["Ga", 0.9933, 0.9957, 0.9988], ["Ga", 0.1621, 0.3365, 0.0004], ["Ga", 0.3275, 0.6643, 0.0001], ["Ga", 0.3286, 0.1646, 0.002], ["Ga", 0.4956, 0.4988, 0.0011], ["Ga", 0.6609, 0.8266, 0.0023], ["Ga", 0.4955, 0.9994, 0.0016], ["Ga", 0.6622, 0.3311, 0.9994], ["Ga", 0.8318, 0.6655, 0.0038], ["Ga", 0.8307, 0.1637, 0.9982], ["N", 0.1634, 0.6664, 0.0145], ["N", 0.3313, 0.0006, 0.0158], ["N", 0.1587, 0.1653, 0.013], ["N", 0.3285, 0.4992, 0.0153], ["N", 0.495, 0.8308, 0.014], ["N", 0.4975, 0.3321, 0.0142], ["N", 0.663, 0.6614, 0.016], ["N", 0.8285, 0.9972, 0.014], ["N", 0.6663, 0.1665, 0.0134], ["N", 0.8289, 0.4967, 0.015], ["N", 0.9983, 0.8351, 0.0147], ["N", 0.9933, 0.3306, 0.014], ["Ga", 0.167, 0.6672, 0.0573], ["Ga", 0.3331, 0.9999, 0.0579], ["Ga", 0.1653, 0.1664, 0.0568], ["Ga", 0.3327, 0.5, 0.0576], ["Ga", 0.4991, 0.8328, 0.0574], ["Ga", 0.5004, 0.3335, 0.0572], ["Ga", 0.6659, 0.6657, 0.0583], ["Ga", 0.8336, 0.0003, 0.0569], ["Ga", 0.6675, 0.167, 0.0567], ["Ga", 0.8327, 0.499, 0.0578], ["Ga", 0.0009, 0.8347, 0.0574], ["Ga", 0.9989, 0.3325, 0.0571], ["N", 0.0, 0.5, 0.0713], ["N", 0.1667, 0.8333, 0.0713], ["N", 0.0, 0.0, 0.0713], ["N", 0.1667, 0.3333, 0.0713], ["N", 0.3333, 0.6667, 0.0713], ["N", 0.3333, 0.1667, 0.0713], ["N", 0.5, 0.5, 0.0713], ["N", 0.6667, 0.8333, 0.0713], ["N", 0.5, 0.0, 0.0713], ["N", 0.6667, 0.3333, 0.0713], ["N", 0.8333, 0.6667, 0.0713], ["N", 0.8333, 0.1667, 0.0713], ["Ga", 0.0, 0.5, 0.1144], ["Ga", 0.1667, 0.8333, 0.1144], ["Ga", 0.0, 0.0, 0.1144], ["Ga", 0.1667, 0.3333, 0.1144], ["Ga", 0.3333, 0.6667, 0.1144], ["Ga", 0.3333, 0.1667, 0.1144], ["Ga", 0.5, 0.5, 0.1144], ["Ga", 0.6667, 0.8333, 0.1144], ["Ga", 0.5, 0.0, 0.1144], ["Ga", 0.6667, 0.3333, 0.1144], ["Ga", 0.8333, 0.6667, 0.1144], ["Ga", 0.8333, 0.1667, 0.1144], ["N", 0.1667, 0.6667, 0.1285], ["N", 0.3333, 1.0, 0.1285], ["N", 0.1667, 0.1667, 0.1285], ["N", 0.3333, 0.5, 0.1285], ["N", 0.5, 0.8333, 0.1285], ["N", 0.5, 0.3333, 0.1285], ["N", 0.6667, 0.6667, 0.1285], ["N", 0.8333, 1.0, 0.1285], ["N", 0.6667, 0.1667, 0.1285], ["N", 0.8333, 0.5, 0.1285], ["N", 0.0, 0.8333, 0.1285], ["N", 1.0, 0.3333, 0.1285], ["Ga", 0.1667, 0.6667, 0.1716], ["Ga", 0.3333, 1.0, 0.1716], ["Ga", 0.1667, 0.1667, 0.1716], ["Ga", 0.3333, 0.5, 0.1716], ["Ga", 0.5, 0.8333, 0.1716], ["Ga", 0.5, 0.3333, 0.1716], ["Ga", 0.6667, 0.6667, 0.1716], ["Ga", 0.8333, 1.0, 0.1716], ["Ga", 0.6667, 0.1667, 0.1716], ["Ga", 0.8333, 0.5, 0.1716], ["Ga", 0.0, 0.8333, 0.1716], ["Ga", 1.0, 0.3333, 0.1716], ["N", 0.0, 0.5, 0.1857], ["N", 0.1667, 0.8333, 0.1857], ["N", 0.0, 0.0, 0.1857], ["N", 0.1667, 0.3333, 0.1857], ["N", 0.3333, 0.6667, 0.1857], ["N", 0.3333, 0.1667, 0.1857], ["N", 0.5, 0.5, 0.1857], ["N", 0.6667, 0.8333, 0.1857], ["N", 0.5, 0.0, 0.1857], ["N", 0.6667, 0.3333, 0.1857], ["N", 0.8333, 0.6667, 0.1857], ["N", 0.8333, 0.1667, 0.1857], ["Ga", 0.0, 0.5, 0.2288], ["Ga", 0.1667, 0.8333, 0.2288], ["Ga", 0.0, 0.0, 0.2288], ["Ga", 0.1667, 0.3333, 0.2288], ["Ga", 0.3333, 0.6667, 0.2288], ["Ga", 0.3333, 0.1667, 0.2288], ["Ga", 0.5, 0.5, 0.2288], ["Ga", 0.6667, 0.8333, 0.2288], ["Ga", 0.5, 0.0, 0.2288], ["Ga", 0.6667, 0.3333, 0.2288], ["Ga", 0.8333, 0.6667, 0.2288], ["Ga", 0.8333, 0.1667, 0.2288], ["N", 0.1667, 0.6667, 0.2429], ["N", 0.3333, 1.0, 0.2429], ["N", 0.1667, 0.1667, 0.2429], ["N", 0.3333, 0.5, 0.2429], ["N", 0.5, 0.8333, 0.2429], ["N", 0.5, 0.3333, 0.2429], ["N", 0.6667, 0.6667, 0.2429], ["N", 0.8333, 1.0, 0.2429], ["N", 0.6667, 0.1667, 0.2429], ["N", 0.8333, 0.5, 0.2429], ["N", 0.0, 0.8333, 0.2429], ["N", 1.0, 0.3333, 0.2429], ["H", 0.3333, 1.0, 0.2654], ["H", 0.1667, 0.1667, 0.2654], ["H", 0.3333, 0.5, 0.2654], ["H", 0.5, 0.8333, 0.2654], ["H", 0.6667, 0.6667, 0.2654], ["H", 0.6667, 0.1667, 0.2654], ["H", 0.8333, 0.5, 0.2654], ["H", 0.0, 0.8333, 0.2654], ["H", 1.0, 0.3333, 0.2654], ["O", 0.1728, 0.8816, 0.6589], ["O", 0.5807, 0.2971, 0.7763], ["O", 0.3567, 0.0271, 0.9101], ["O", 0.3261, 0.162, 0.9612], ["O", 0.8036, 0.0446, 0.812], ["Al", 0.6992, 0.8499, 0.8891], ["Zr", 0.3225, 0.3234, 0.9353], ["Al", 0.147, 0.5045, 0.9437], ["O", 0.784, 0.9882, 0.7136], ["O", 0.5635, 0.9438, 0.7596], ["O", 0.0862, 0.6714, 0.7854], ["O", 0.1501, 0.3518, 0.9595], ["Al", 0.6861, 0.0587, 0.7874], ["Al", 0.1361, 0.1655, 0.8723], ["O", 0.5991, 0.8515, 0.8578], ["O", 0.7593, 0.747, 0.911], ["O", 0.1245, 0.5344, 0.7474], ["Al", 0.508, 0.3615, 0.6776], ["O", 0.3552, 0.0202, 0.8449], ["O", 0.9481, 0.4394, 0.6517], ["O", 0.9342, 0.7628, 0.7638], ["O", 0.8718, 0.6379, 0.8624], ["Al", 0.8969, 0.1502, 0.7357], ["O", 0.8301, 0.1409, 0.9572], ["Zr", 0.0257, 0.3751, 0.6877], ["O", 0.5833, 0.7681, 0.8089], ["O", 0.1102, 0.1927, 0.9114], ["O", 0.3677, 0.5105, 0.9152], ["O", 0.4798, 0.0797, 0.724], ["O", 0.3571, 0.3625, 0.6965], ["Al", 0.2236, 0.2343, 0.719], ["Al", 0.404, 0.5035, 0.8776], ["Al", 0.2677, 0.8857, 0.8162], ["O", 0.8156, 0.4802, 0.7496], ["Al", 0.6269, 0.8685, 0.7333], ["O", 0.1884, 0.7807, 0.8788], ["O", 0.2862, 0.2762, 0.7542], ["Al", 0.8368, 0.4928, 0.841], ["Zr", 0.6389, 0.0274, 0.9297], ["O", 0.9602, 0.5262, 0.7008], ["Al", 0.7354, 0.8781, 0.8303], ["O", 0.5797, 0.5742, 0.8722], ["Al", 0.7081, 0.4863, 0.7768], ["O", 0.6895, 0.3621, 0.9591], ["Al", 0.9841, 0.1445, 0.8023], ["O", 0.2181, 0.0784, 0.7069], ["Al", 0.4743, 0.6591, 0.9401], ["O", 0.0576, 0.1098, 0.8351], ["O", 0.3635, 0.5365, 0.8107], ["Zr", 0.336, 0.0212, 0.689], ["Al", 0.8448, 0.52, 0.9467], ["O", 0.3162, 0.6428, 0.9589], ["Al", 0.2989, 0.6531, 0.7276], ["O", 0.8858, 0.1665, 0.6594], ["Al", 0.8617, 0.8697, 0.7699], ["Zr", 0.5112, 0.1968, 0.8235], ["O", 0.9958, 0.5122, 0.9603], ["Al", 0.8071, 0.7969, 0.9469], ["O", 0.8363, 0.8833, 0.8618], ["O", 0.6498, 0.7823, 0.9625], ["O", 0.6502, 0.1849, 0.9103], ["O", 0.3763, 0.6454, 0.7617], ["Al", 0.741, 0.61, 0.8865], ["O", 0.4667, 0.4979, 0.9614], ["O", 0.1845, 0.8625, 0.9613], ["O", 0.869, 0.8465, 0.8094], ["Al", 0.433, 0.3289, 0.7733], ["Al", 0.8322, 0.0026, 0.6751], ["O", 0.7613, 0.4919, 0.912], ["Al", 0.0053, 0.8317, 0.6744], ["O", 0.1714, 0.371, 0.6559], ["O", 0.0581, 0.2316, 0.7152], ["O", 0.1245, 0.0006, 0.8746], ["O", 0.8173, 0.5608, 0.8067], ["O", 0.3845, 0.6586, 0.6549], ["Al", 0.328, 0.0056, 0.9465], ["O", 0.6686, 0.3446, 0.845], ["O", 0.8426, 0.6684, 0.9623], ["Al", 0.4991, 0.8178, 0.6715], ["O", 0.4065, 0.1857, 0.6595], ["Al", 0.9495, 0.1067, 0.9332], ["O", 0.2353, 0.5265, 0.6995], ["O", 0.4657, 0.3198, 0.912], ["O", 0.8843, 0.6709, 0.6565], ["O", 0.0045, 0.787, 0.71], ["O", 0.9494, 0.0578, 0.7657], ["Al", 0.9683, 0.7266, 0.7998], ["Al", 0.9953, 0.9172, 0.8441], ["Zr", 0.1487, 0.5982, 0.8701], ["O", 0.838, 0.2562, 0.7111], ["O", 0.464, 0.9507, 0.6606], ["O", 0.999, 0.4933, 0.8396], ["O", 0.1006, 0.4976, 0.9076], ["Al", 0.2723, 0.3555, 0.8206], ["O", 0.1125, 0.3286, 0.8023], ["Al", 0.3356, 0.4854, 0.6736], ["O", 0.3379, 0.9785, 0.7839], ["Zr", 0.1853, 0.5549, 0.7892], ["O", 0.5471, 0.8147, 0.9159], ["O", 0.4861, 0.7742, 0.7091], ["Zr", 0.6887, 0.2765, 0.733], ["Al", 0.8526, 0.5069, 0.6702], ["O", 0.5923, 0.0899, 0.8124], ["O", 0.9474, 0.9704, 0.9572], ["O", 0.6714, 0.8721, 0.6585], ["Al", 0.5198, 0.6473, 0.7801], ["O", 0.2691, 0.8026, 0.7299], ["O", 0.3027, 0.7427, 0.8208], ["Al", 0.2607, 0.9597, 0.8789], ["O", 0.8045, 0.0154, 0.9094], ["O", 0.4888, 0.0106, 0.9609], ["Al", 0.4473, 0.7263, 0.8357], ["O", 0.2724, 0.3366, 0.861], ["Zr", 0.0191, 0.6579, 0.7378], ["Al", 0.6196, 0.3189, 0.9199], ["O", 0.5997, 0.3546, 0.7092], ["O", 0.9544, 0.9531, 0.661], ["O", 0.0926, 0.8506, 0.8244], ["O", 0.3771, 0.2831, 0.8104], ["O", 0.6788, 0.397, 0.6571], ["O", 0.7999, 0.1883, 0.763], ["O", 0.4918, 0.4926, 0.6561], ["Al", 0.4019, 0.9468, 0.7519], ["O", 0.5631, 0.5146, 0.774], ["O", 0.3405, 0.6107, 0.8641], ["O", 0.6844, 0.7826, 0.7571]]}, "structure_after_r2scan": {"lattice_angstrom": [[9.567, 5.524, 0.0], [-9.567, 5.524, 0.0], [0.0, 0.0, 45.398]], "sites_fractional": [["Ga", 0.0004, 0.496, 0.6144], ["Ga", 0.1722, 0.8396, 0.6187], ["Ga", 0.9994, 0.9992, 0.6193], ["Ga", 0.1681, 0.3356, 0.617], ["Ga", 0.3387, 0.6644, 0.6162], ["Ga", 0.3446, 0.1708, 0.6198], ["Ga", 0.5037, 0.5026, 0.6162], ["Ga", 0.6707, 0.8386, 0.6172], ["Ga", 0.5003, 0.9991, 0.6201], ["Ga", 0.6705, 0.3406, 0.618], ["Ga", 0.8393, 0.6679, 0.6166], ["Ga", 0.8433, 0.1736, 0.6199], ["N", 0.1707, 0.6698, 0.6053], ["N", 0.3388, 0.0033, 0.6043], ["N", 0.1712, 0.1654, 0.6068], ["N", 0.336, 0.4989, 0.6019], ["N", 0.5036, 0.8367, 0.6034], ["N", 0.5029, 0.3351, 0.6029], ["N", 0.6728, 0.672, 0.6045], ["N", 0.8378, 0.0038, 0.6039], ["N", 0.6702, 0.1688, 0.607], ["N", 0.8362, 0.5028, 0.6017], ["N", 0.005, 0.8375, 0.6037], ["N", 0.0031, 0.3314, 0.6016], ["Ga", 0.1675, 0.6678, 0.5612], ["Ga", 0.3346, 0.0009, 0.5614], ["Ga", 0.1676, 0.1662, 0.5621], ["Ga", 0.3333, 0.4995, 0.56], ["Ga", 0.5008, 0.8345, 0.5608], ["Ga", 0.5, 0.333, 0.5607], ["Ga", 0.6676, 0.6676, 0.561], ["Ga", 0.8344, 0.0011, 0.5612], ["Ga", 0.6673, 0.1667, 0.5624], ["Ga", 0.8328, 0.5001, 0.5599], ["Ga", 0.0008, 0.8343, 0.561], ["Ga", 0.9999, 0.332, 0.5599], ["N", 0.0, 0.5, 0.5467], ["N", 0.1667, 0.8333, 0.5467], ["N", 0.0, 0.0, 0.5467], ["N", 0.1667, 0.3333, 0.5467], ["N", 0.3333, 0.6667, 0.5467], ["N", 0.3333, 0.1667, 0.5467], ["N", 0.5, 0.5, 0.5467], ["N", 0.6667, 0.8333, 0.5467], ["N", 0.5, 0.0, 0.5467], ["N", 0.6667, 0.3333, 0.5467], ["N", 0.8333, 0.6667, 0.5467], ["N", 0.8333, 0.1667, 0.5467], ["Ga", 0.0, 0.5, 0.5036], ["Ga", 0.1667, 0.8333, 0.5036], ["Ga", 0.0, 0.0, 0.5036], ["Ga", 0.1667, 0.3333, 0.5036], ["Ga", 0.3333, 0.6667, 0.5036], ["Ga", 0.3333, 0.1667, 0.5036], ["Ga", 0.5, 0.5, 0.5036], ["Ga", 0.6667, 0.8333, 0.5036], ["Ga", 0.5, 0.0, 0.5036], ["Ga", 0.6667, 0.3333, 0.5036], ["Ga", 0.8333, 0.6667, 0.5036], ["Ga", 0.8333, 0.1667, 0.5036], ["N", 0.1667, 0.6667, 0.4895], ["N", 0.3333, 1.0, 0.4895], ["N", 0.1667, 0.1667, 0.4895], ["N", 0.3333, 0.5, 0.4895], ["N", 0.5, 0.8333, 0.4895], ["N", 0.5, 0.3333, 0.4895], ["N", 0.6667, 0.6667, 0.4895], ["N", 0.8333, 1.0, 0.4895], ["N", 0.6667, 0.1667, 0.4895], ["N", 0.8333, 0.5, 0.4895], ["N", 0.0, 0.8333, 0.4895], ["N", 1.0, 0.3333, 0.4895], ["Ga", 0.1667, 0.6667, 0.4464], ["Ga", 0.3333, 1.0, 0.4464], ["Ga", 0.1667, 0.1667, 0.4464], ["Ga", 0.3333, 0.5, 0.4464], ["Ga", 0.5, 0.8333, 0.4464], ["Ga", 0.5, 0.3333, 0.4464], ["Ga", 0.6667, 0.6667, 0.4464], ["Ga", 0.8333, 1.0, 0.4464], ["Ga", 0.6667, 0.1667, 0.4464], ["Ga", 0.8333, 0.5, 0.4464], ["Ga", 0.0, 0.8333, 0.4464], ["Ga", 1.0, 0.3333, 0.4464], ["N", 0.0, 0.5, 0.4323], ["N", 0.1667, 0.8333, 0.4323], ["N", 0.0, 0.0, 0.4323], ["N", 0.1667, 0.3333, 0.4323], ["N", 0.3333, 0.6667, 0.4323], ["N", 0.3333, 0.1667, 0.4323], ["N", 0.5, 0.5, 0.4323], ["N", 0.6667, 0.8333, 0.4323], ["N", 0.5, 0.0, 0.4323], ["N", 0.6667, 0.3333, 0.4323], ["N", 0.8333, 0.6667, 0.4323], ["N", 0.8333, 0.1667, 0.4323], ["Ga", 0.0, 0.5, 0.3892], ["Ga", 0.1667, 0.8333, 0.3892], ["Ga", 0.0, 0.0, 0.3892], ["Ga", 0.1667, 0.3333, 0.3892], ["Ga", 0.3333, 0.6667, 0.3892], ["Ga", 0.3333, 0.1667, 0.3892], ["Ga", 0.5, 0.5, 0.3892], ["Ga", 0.6667, 0.8333, 0.3892], ["Ga", 0.5, 0.0, 0.3892], ["Ga", 0.6667, 0.3333, 0.3892], ["Ga", 0.8333, 0.6667, 0.3892], ["Ga", 0.8333, 0.1667, 0.3892], ["N", 0.1667, 0.6667, 0.3751], ["N", 0.3333, 1.0, 0.3751], ["N", 0.1667, 0.1667, 0.3751], ["N", 0.3333, 0.5, 0.3751], ["N", 0.5, 0.8333, 0.3751], ["N", 0.5, 0.3333, 0.3751], ["N", 0.6667, 0.6667, 0.3751], ["N", 0.8333, 1.0, 0.3751], ["N", 0.6667, 0.1667, 0.3751], ["N", 0.8333, 0.5, 0.3751], ["N", 0.0, 0.8333, 0.3751], ["N", 1.0, 0.3333, 0.3751], ["H", 0.3333, 1.0, 0.3526], ["H", 0.1667, 0.1667, 0.3526], ["H", 0.3333, 0.5, 0.3526], ["H", 0.5, 0.8333, 0.3526], ["H", 0.6667, 0.6667, 0.3526], ["H", 0.6667, 0.1667, 0.3526], ["H", 0.8333, 0.5, 0.3526], ["H", 0.0, 0.8333, 0.3526], ["H", 1.0, 0.3333, 0.3526], ["Ga", 0.996, 0.4994, 0.0014], ["Ga", 0.1646, 0.8336, 0.9993], ["Ga", 0.9929, 0.9951, 0.9984], ["Ga", 0.162, 0.3367, 1.0], ["Ga", 0.3275, 0.6639, 0.9997], ["Ga", 0.3284, 0.1642, 0.0015], ["Ga", 0.4956, 0.4985, 0.0008], ["Ga", 0.6612, 0.8261, 0.0017], ["Ga", 0.4957, 0.9991, 0.0012], ["Ga", 0.6619, 0.3303, 0.9993], ["Ga", 0.8315, 0.6649, 0.0033], ["Ga", 0.8303, 0.163, 0.9979], ["N", 0.1634, 0.6659, 0.0142], ["N", 0.3313, 0.0002, 0.0155], ["N", 0.1586, 0.1652, 0.0127], ["N", 0.3287, 0.4992, 0.0151], ["N", 0.4953, 0.8305, 0.0137], ["N", 0.4972, 0.3316, 0.014], ["N", 0.6632, 0.6613, 0.0158], ["N", 0.8285, 0.9966, 0.0138], ["N", 0.6662, 0.1659, 0.0133], ["N", 0.8289, 0.4964, 0.0148], ["N", 0.9983, 0.8346, 0.0144], ["N", 0.9931, 0.3303, 0.0138], ["Ga", 0.1668, 0.6671, 0.0571], ["Ga", 0.3331, 0.9999, 0.0576], ["Ga", 0.165, 0.1664, 0.0566], ["Ga", 0.3326, 0.5, 0.0574], ["Ga", 0.499, 0.8327, 0.0571], ["Ga", 0.5002, 0.3334, 0.057], ["Ga", 0.6659, 0.6656, 0.058], ["Ga", 0.8333, 0.0001, 0.0568], ["Ga", 0.6674, 0.167, 0.0566], ["Ga", 0.8327, 0.4991, 0.0576], ["Ga", 0.0008, 0.8347, 0.0572], ["Ga", 0.9988, 0.3325, 0.0569], ["N", 0.0, 0.5, 0.0713], ["N", 0.1667, 0.8333, 0.0713], ["N", 0.0, 0.0, 0.0713], ["N", 0.1667, 0.3333, 0.0713], ["N", 0.3333, 0.6667, 0.0713], ["N", 0.3333, 0.1667, 0.0713], ["N", 0.5, 0.5, 0.0713], ["N", 0.6667, 0.8333, 0.0713], ["N", 0.5, 0.0, 0.0713], ["N", 0.6667, 0.3333, 0.0713], ["N", 0.8333, 0.6667, 0.0713], ["N", 0.8333, 0.1667, 0.0713], ["Ga", 0.0, 0.5, 0.1144], ["Ga", 0.1667, 0.8333, 0.1144], ["Ga", 0.0, 0.0, 0.1144], ["Ga", 0.1667, 0.3333, 0.1144], ["Ga", 0.3333, 0.6667, 0.1144], ["Ga", 0.3333, 0.1667, 0.1144], ["Ga", 0.5, 0.5, 0.1144], ["Ga", 0.6667, 0.8333, 0.1144], ["Ga", 0.5, 0.0, 0.1144], ["Ga", 0.6667, 0.3333, 0.1144], ["Ga", 0.8333, 0.6667, 0.1144], ["Ga", 0.8333, 0.1667, 0.1144], ["N", 0.1667, 0.6667, 0.1285], ["N", 0.3333, 1.0, 0.1285], ["N", 0.1667, 0.1667, 0.1285], ["N", 0.3333, 0.5, 0.1285], ["N", 0.5, 0.8333, 0.1285], ["N", 0.5, 0.3333, 0.1285], ["N", 0.6667, 0.6667, 0.1285], ["N", 0.8333, 1.0, 0.1285], ["N", 0.6667, 0.1667, 0.1285], ["N", 0.8333, 0.5, 0.1285], ["N", 0.0, 0.8333, 0.1285], ["N", 1.0, 0.3333, 0.1285], ["Ga", 0.1667, 0.6667, 0.1716], ["Ga", 0.3333, 1.0, 0.1716], ["Ga", 0.1667, 0.1667, 0.1716], ["Ga", 0.3333, 0.5, 0.1716], ["Ga", 0.5, 0.8333, 0.1716], ["Ga", 0.5, 0.3333, 0.1716], ["Ga", 0.6667, 0.6667, 0.1716], ["Ga", 0.8333, 1.0, 0.1716], ["Ga", 0.6667, 0.1667, 0.1716], ["Ga", 0.8333, 0.5, 0.1716], ["Ga", 0.0, 0.8333, 0.1716], ["Ga", 1.0, 0.3333, 0.1716], ["N", 0.0, 0.5, 0.1857], ["N", 0.1667, 0.8333, 0.1857], ["N", 0.0, 0.0, 0.1857], ["N", 0.1667, 0.3333, 0.1857], ["N", 0.3333, 0.6667, 0.1857], ["N", 0.3333, 0.1667, 0.1857], ["N", 0.5, 0.5, 0.1857], ["N", 0.6667, 0.8333, 0.1857], ["N", 0.5, 0.0, 0.1857], ["N", 0.6667, 0.3333, 0.1857], ["N", 0.8333, 0.6667, 0.1857], ["N", 0.8333, 0.1667, 0.1857], ["Ga", 0.0, 0.5, 0.2288], ["Ga", 0.1667, 0.8333, 0.2288], ["Ga", 0.0, 0.0, 0.2288], ["Ga", 0.1667, 0.3333, 0.2288], ["Ga", 0.3333, 0.6667, 0.2288], ["Ga", 0.3333, 0.1667, 0.2288], ["Ga", 0.5, 0.5, 0.2288], ["Ga", 0.6667, 0.8333, 0.2288], ["Ga", 0.5, 0.0, 0.2288], ["Ga", 0.6667, 0.3333, 0.2288], ["Ga", 0.8333, 0.6667, 0.2288], ["Ga", 0.8333, 0.1667, 0.2288], ["N", 0.1667, 0.6667, 0.2429], ["N", 0.3333, 1.0, 0.2429], ["N", 0.1667, 0.1667, 0.2429], ["N", 0.3333, 0.5, 0.2429], ["N", 0.5, 0.8333, 0.2429], ["N", 0.5, 0.3333, 0.2429], ["N", 0.6667, 0.6667, 0.2429], ["N", 0.8333, 1.0, 0.2429], ["N", 0.6667, 0.1667, 0.2429], ["N", 0.8333, 0.5, 0.2429], ["N", 0.0, 0.8333, 0.2429], ["N", 1.0, 0.3333, 0.2429], ["H", 0.3333, 1.0, 0.2654], ["H", 0.1667, 0.1667, 0.2654], ["H", 0.3333, 0.5, 0.2654], ["H", 0.5, 0.8333, 0.2654], ["H", 0.6667, 0.6667, 0.2654], ["H", 0.6667, 0.1667, 0.2654], ["H", 0.8333, 0.5, 0.2654], ["H", 0.0, 0.8333, 0.2654], ["H", 1.0, 0.3333, 0.2654], ["O", 0.1715, 0.8815, 0.6587], ["O", 0.5804, 0.3006, 0.7763], ["O", 0.3589, 0.0267, 0.9098], ["O", 0.3251, 0.1609, 0.9607], ["O", 0.8036, 0.0498, 0.8121], ["Al", 0.7011, 0.8494, 0.8888], ["Zr", 0.3225, 0.3238, 0.9349], ["Al", 0.1467, 0.5049, 0.9431], ["O", 0.7833, 0.9905, 0.7135], ["O", 0.5639, 0.9482, 0.7591], ["O", 0.0878, 0.6823, 0.7853], ["O", 0.1507, 0.3529, 0.9591], ["Al", 0.6855, 0.0616, 0.7873], ["Al", 0.1363, 0.172, 0.8722], ["O", 0.6014, 0.8554, 0.858], ["O", 0.7598, 0.7445, 0.9103], ["O", 0.1249, 0.5425, 0.7479], ["Al", 0.5067, 0.3613, 0.6776], ["O", 0.3547, 0.0237, 0.8444], ["O", 0.9459, 0.4408, 0.6521], ["O", 0.9297, 0.7651, 0.7634], ["O", 0.8757, 0.629, 0.8635], ["Al", 0.896, 0.1531, 0.7356], ["O", 0.8283, 0.1387, 0.957], ["Zr", 0.0251, 0.3778, 0.6881], ["O", 0.5833, 0.7731, 0.8088], ["O", 0.1082, 0.1951, 0.9111], ["O", 0.3698, 0.5108, 0.9147], ["O", 0.4813, 0.0868, 0.724], ["O", 0.3565, 0.3632, 0.6969], ["Al", 0.2226, 0.2341, 0.7191], ["Al", 0.4051, 0.5084, 0.877], ["Al", 0.2664, 0.8901, 0.8155], ["O", 0.8147, 0.4831, 0.7501], ["Al", 0.6263, 0.8706, 0.7333], ["O", 0.1884, 0.7849, 0.878], ["O", 0.2851, 0.2725, 0.7543], ["Al", 0.8429, 0.4933, 0.8397], ["Zr", 0.6373, 0.0252, 0.929], ["O", 0.9581, 0.5268, 0.7013], ["Al", 0.7365, 0.8823, 0.8301], ["O", 0.5801, 0.572, 0.8712], ["Al", 0.7072, 0.4908, 0.7771], ["O", 0.6885, 0.3592, 0.959], ["Al", 0.9838, 0.1497, 0.8021], ["O", 0.2148, 0.078, 0.7063], ["Al", 0.4744, 0.6581, 0.9398], ["O", 0.0574, 0.1167, 0.8351], ["O", 0.3626, 0.5409, 0.8106], ["Zr", 0.333, 0.0181, 0.6897], ["Al", 0.843, 0.5174, 0.9464], ["O", 0.3161, 0.6422, 0.9585], ["Al", 0.2979, 0.6569, 0.7279], ["O", 0.8859, 0.1672, 0.6591], ["Al", 0.8599, 0.8737, 0.7696], ["Zr", 0.5127, 0.1999, 0.8235], ["O", 0.9947, 0.5105, 0.9598], ["Al", 0.8069, 0.795, 0.9462], ["O", 0.838, 0.8838, 0.8613], ["O", 0.6501, 0.7809, 0.962], ["O", 0.6521, 0.1841, 0.9096], ["O", 0.3755, 0.6507, 0.7618], ["Al", 0.7407, 0.6056, 0.8859], ["O", 0.4672, 0.4973, 0.9611], ["O", 0.1852, 0.8604, 0.9607], ["O", 0.8712, 0.8535, 0.8089], ["Al", 0.4318, 0.3308, 0.7738], ["Al", 0.8319, 0.004, 0.6752], ["O", 0.7573, 0.4885, 0.9122], ["Al", 0.0046, 0.8323, 0.6744], ["O", 0.1718, 0.3748, 0.656], ["O", 0.058, 0.2335, 0.7152], ["O", 0.1292, 0.0095, 0.8742], ["O", 0.8177, 0.5673, 0.8069], ["O", 0.3849, 0.6601, 0.655], ["Al", 0.328, 0.0047, 0.9461], ["O", 0.6762, 0.3444, 0.8439], ["O", 0.8415, 0.6664, 0.9619], ["Al", 0.4991, 0.8195, 0.6716], ["O", 0.4047, 0.1848, 0.6597], ["Al", 0.9481, 0.1063, 0.9331], ["O", 0.2349, 0.5289, 0.7], ["O", 0.4635, 0.3156, 0.9117], ["O", 0.8835, 0.6711, 0.6566], ["O", 0.0043, 0.7886, 0.7099], ["O", 0.9477, 0.0616, 0.7655], ["Al", 0.9671, 0.7343, 0.7997], ["Al", 0.9998, 0.928, 0.8436], ["Zr", 0.1488, 0.6027, 0.8694], ["O", 0.8372, 0.2578, 0.711], ["O", 0.4631, 0.9518, 0.6605], ["O", 0.01, 0.5009, 0.8363], ["O", 0.102, 0.5005, 0.9069], ["Al", 0.2713, 0.36, 0.8204], ["O", 0.1126, 0.3328, 0.8018], ["Al", 0.3352, 0.4872, 0.6742], ["O", 0.3354, 0.9823, 0.7831], ["Zr", 0.1828, 0.5612, 0.7901], ["O", 0.5474, 0.8126, 0.9155], ["O", 0.4866, 0.7756, 0.7091], ["Zr", 0.6889, 0.2805, 0.7331], ["Al", 0.8485, 0.5063, 0.671], ["O", 0.5871, 0.0875, 0.8118], ["O", 0.9469, 0.9689, 0.9567], ["O", 0.6712, 0.8743, 0.6583], ["Al", 0.5165, 0.6492, 0.7805], ["O", 0.2741, 0.8113, 0.7284], ["O", 0.304, 0.749, 0.8206], ["Al", 0.2621, 0.9639, 0.8785], ["O", 0.8043, 0.0144, 0.9092], ["O", 0.4894, 0.0104, 0.9606], ["Al", 0.449, 0.734, 0.8359], ["O", 0.2715, 0.3425, 0.8609], ["Zr", 0.0155, 0.66, 0.7383], ["Al", 0.6177, 0.3151, 0.9198], ["O", 0.6081, 0.3644, 0.7084], ["O", 0.9534, 0.9535, 0.6608], ["O", 0.0929, 0.8576, 0.8241], ["O", 0.3774, 0.2875, 0.8109], ["O", 0.677, 0.3978, 0.6564], ["O", 0.799, 0.1915, 0.7629], ["O", 0.4886, 0.4909, 0.656], ["Al", 0.4032, 0.9522, 0.7517], ["O", 0.5606, 0.5168, 0.774], ["O", 0.342, 0.6172, 0.8642], ["O", 0.6828, 0.7848, 0.7569]]}, "definitions": "The barrier for holes is the channel's valence edge less the insulator's, and that for electrons is the insulator's conduction edge less the channel's. By our own rule, the glass's valence edge passes over one filled level for every 20 anions, which in oxides usually puts it 0.2 to 0.7 eV under the highest, and with nitrogen can put it further. Its conduction edge passes over up to as many empty levels that are spread over fewer than ten atoms.", "run_times": ["r²SCAN and HSE06 on the channel's crystal (4 atoms): 11 s on 16 vCPUs (Intel Xeon).", "melt, quench and vibrations of the glass with PET-MAD, 6 runs (117 atoms): 1,742 to 2,036 s each on 4 vCPUs (AMD EPYC).", "r²SCAN relaxation of the glass in the DFT code, 6 runs (117 atoms): 76 to 155 s each on 16 vCPUs (AMD EPYC).", "levels of the glass in the DFT code, once with HSE06 and twice with dielectric-dependent PBE0, 6 runs (117 atoms): 183 to 351 s each on 16 vCPUs (AMD EPYC, Intel Xeon).", "melt and quench of the insulator on the channel with PET-MAD, 10 runs (294 atoms): 998 to 1,657 s each on 16 vCPUs (AMD EPYC, Intel Xeon).", "r²SCAN relaxation of the stack in the DFT code, 10 runs (384 atoms): 282 to 638 s each on 16 vCPUs (AMD EPYC, Intel Xeon)."]}